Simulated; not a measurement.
{"formula": "Y3MoO7", "space_group": "C222_1", "property": "band gap and magnetic moments under pressure", "method": {"name": "r²SCAN+U (U = 2.7 eV on Mo), from cells of slightly less and more volume with the shape and atoms relaxed, at 0 K", "program": "dft", "known_error": "In our tests of r²SCAN on nine mostly stiff crystals without moments, the gap's dE/d ln V was on average 1.0 eV from the measured one and its dE/dP 7 meV per GPa, though a soft crystal's error per GPa can be many times that, and those tests say nothing of a magnet's slopes."}, "notes": ["The remaining notes are on the crystal's structure and ground state.", "The gap in r²SCAN+U may be too narrow, but a U on Mo or W can also open a gap in a crystal that is really a metal.", "r²SCAN+U can choose the wrong magnetic order, or give one to a crystal that really has none.", "A U can give moments to a compound with one d electron that really has none, as it does the metal SrVO₃, and VO₂, whose ions really pair."], "caution": "Some of these results are doubtful; see the notes after them.", "structure": {"cell": {"a": 7.443, "b": 10.436, "c": 7.407}, "sites": [["Y", "4a", 0.0246, 0, 0], ["Y", "8c", 0.2321, 0.2675, 0.7545], ["Mo", "4a", 0.5017, 0, 0], ["O", "4b", 0, 0.1307, 0.25], ["O", "4b", 0, 0.5727, 0.25], ["O", "4b", 0, 0.8631, 0.25], ["O", "8c", 0.1873, 0.375, 0.0353], ["O", "8c", 0.2027, 0.3783, 0.4737]], "relaxed_in": "r²SCAN+U (U = 2.7 eV on Mo)", "starting_structure": "a calculated one from the Alexandria database"}, "values": {"gap_slope_with_pressure_meV_per_GPa": 7.2, "gap_slope_with_log_volume_eV": -0.98, "least_direct_gap_slope_with_log_volume_eV": -0.77, "log_moment_slope_with_log_volume": 0.2, "hydrostatic_bulk_modulus_GPa": 137}, "ground_state": {"method": "r²SCAN+U", "program": "dft", "energy_above_hull_meV_per_atom": 1, "band_gap_eV": 1.07, "magnetic_order": "ferromagnetic", "kind_of_order_is_decided_in_this_method": false}, "notes_on_the_results": {"notes": ["With 2% less and more volume (steps of 0.02 in ln V), and the shape and atoms relaxed, in the same magnetic order, the pressure changes by +2.76 and −2.71 GPa, which is a bulk modulus of 137 GPa. Each 1% of volume changes a by 0.62%, b by 0.26% and c by 0.12%.", "The r²SCAN+U gap changes by +19 meV when squeezed and by −20 meV when stretched, so dE/d ln V is −0.98 eV and dE/dP is 7.2 meV per GPa.", "The least direct gap changes by +15 meV when squeezed and by −16 meV when stretched, so its dE/d ln V is −0.77 eV and its dE/dP is 5.6 meV per GPa.", "The integral of the spin density's size, which is 0.10 μB per atom, changes by −0.39% when squeezed and by +0.41% when stretched, so d ln m/d ln V is 0.20. The net moment doesn't change.", "Its elastic constants didn't settle whether the structure is mechanically stable, and these results are for it with its symmetry kept.", "A slope of under 1 eV in the volume is within the method's error, so even its sign is unsure.", "The remaining notes are on the crystal's structure and ground state.", "The magnetic order is undecided, since the lowest states are too close to rank with confidence.", "The gap depends on the order: in r²SCAN+U and on the same k-points, another state, with opposed spins and no net moment, has a gap that is 0.17 eV wider."]}, "run_times": {"this_property": ["r²SCAN+U relaxation in a fixed cell, 8 runs (22 atoms, 128 k-points, spin-polarised): from 91 s (3 steps) to 3.8 min (6 steps) on 16 vCPUs, summing to 21 min.", "r²SCAN+U single point with band energies, 3 runs (22 atoms, 128 k-points, bands at 37 k-points, spin-polarised): 34 to 57 s each on 16 vCPUs, summing to 2.3 min.", "Together these used 6.3 vCPU-hours."]}}